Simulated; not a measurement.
{"formula": "BaPdBi", "space_group": "P-6m2", "property": "orbital make-up of the electronic states", "method": {"name": "r²SCAN+rVV10, with Löwdin's projections of the states", "program": "our DFT code", "known_error": "In our tests on 61 crystals, our DFT code and VASP agreed within 0.05 eV on a centre and 1 point on a share nine times in ten, but another choice of orbitals often changes a share by 10 to 60% of itself, and typically moves a centre by 0.1 eV, or by 0.3 for an early metal's d and 0.7 for a metal's p."}, "notes": ["Our DFT code projects the states on free atoms' orbitals, made orthogonal by Löwdin's method, and our own script averages over energy, so counts and shares are approximate.", "A shell's centre is the mean energy of the middle 80% of its filled states, over all its element's atoms, and its marks are the means around their 10% and 90% points. Its count includes its share of the bonds, so a formally empty shell has one too.", "Energies are from the Fermi level, and states are counted down to −12 eV, or −17 for Ba 5p, Bi 6s and Bi 6p. A shell may have gaps between its marks, so its centre is a mean and needn't be a level. Weight in a distant band can pull a mark far out, and the centre too.", "Densities of states are of both spins, and are converged to about 5%, except beside narrow peaks and in dips. Those at the Fermi level are averaged over about 0.1 eV, so beside a steep edge they take in its tail.", "The rest of the states lies in shells that aren't named, such as most elements' outer s, or in no orbital, as between the atoms. Most metals' empty p shells aren't projected on, so their neighbours' counts and shares take in part of that weight.", "The empty d shell of Ba is projected on for the shares, and not for the counts.", "The d shell of Ba is wide enough to take in part of the neighbours' states, so its weight at the Fermi level can be too high.", "These states are calculated without spin–orbit coupling, which would split Ba 5p and Bi 6p."], "structure": {"cell": {"a": 4.711, "c": 4.855}, "sites": [["Ba", "1a", 0, 0, 0], ["Pd", "1d", "1/3", "2/3", 0.5], ["Bi", "1f", "2/3", "1/3", 0.5]], "relaxed_in": "r²SCAN+rVV10", "starting_structure": "a calculated one, made by putting other elements into a structure from the Materials Project or the Crystallography Open Database and relaxing it with the learned potential PET-OMat"}, "values": {"filled_shells": {"Ba 5p": {"electrons_per_atom": 6.0, "centre_eV": -13.42, "lower_mark_eV": -13.6, "upper_mark_eV": -13.0}, "Pd 4d": {"electrons_per_atom": 9.5, "centre_eV": -2.42, "lower_mark_eV": -3.5, "upper_mark_eV": -1.3}, "Bi 6s": {"electrons_per_atom": 1.8, "centre_eV": -10.51, "lower_mark_eV": -11.2, "upper_mark_eV": -7.8}, "Bi 6p": {"electrons_per_atom": 4.1, "centre_eV": -1.96, "lower_mark_eV": -3.8, "upper_mark_eV": -0.3}}, "states_at_the_fermi_level_per_eV_per_atom": 0.69, "mean_states_per_eV_per_atom_in_ranges_from_the_fermi_level": {"−1.5 to 0 eV": 0.79, "−0.3 to 0 eV": 0.82, "0 to 0.3 eV": 0.47, "0 to 1.5 eV": 0.31}, "shares_at_the_fermi_level_percent": {"Bi 6p": 50, "Pd 4d": 24, "Ba 5d": 20, "Bi 6s": 1, "the rest": 5}, "states_at_the_fermi_level_per_eV_per_atom_of_its_element": {"Ba 5d": 0.42, "Pd 4d": 0.49, "Bi 6s": 0.018, "Bi 6p": 1.03}}, "ground_state": {"method": "r²SCAN+rVV10", "program": "our DFT code", "energy_above_hull_meV_per_atom": 0, "magnetic_order": "none"}, "notes_on_the_results": {"notes": ["Within 1.5 eV of the Fermi level the density of states, per eV and atom and averaged over about 0.1 eV, is highest (1.08) at −0.50 eV. Within 1.5 eV of the Fermi level it is lowest (0.13) at +1.05 eV."]}, "run_times": {"this_property": ["Our DFT code, r²SCAN+rVV10 single point with density of states, 2 runs (3 atoms, 648 k-points, 3,584-point k-mesh for the density of states): 26 to 30 s each on 4 vCPUs (AMD EPYC).", "Of these, the runs added for the analysis of the shells (methods run: r²SCAN+rVV10) used 1.7 vCPU-minutes.", "Of these, the runs added for the analysis of the Fermi level (methods run: r²SCAN+rVV10) used 2.0 vCPU-minutes.", "A calculation may also rest on runs that weren't added for it."]}}